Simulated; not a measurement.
{"formula": "La4GeSeS2", "space_group": "P2/m", "property": "Bader charges", "method": {"name": "r²SCAN+rVV10, with Bader's analysis of the density", "program": "our DFT code", "known_error": "In our tests on over 100 crystals, our DFT code's and VASP's mean charges of an element differed by 0.01 e in the median, and by about 0.3 e at most, in perchlorates, where our DFT code's match a calculation with all the electrons."}, "notes": ["A Bader charge is not an oxidation state: in a salt it's usually smaller, and in an alloy it also counts how the atoms share the space.", "Our own script averages the atoms' charges, and gives any maximum of the density on a bond between two like atoms of a non-metal or metalloid to those atoms.", "Electrons between the atoms, as in an electride, count as an atom's unless the density has a maximum there."], "structure": {"cell": {"a": 7.345, "b": 4.276, "c": 7.407, "beta": 109.57}, "sites": [["La", "2m", 0.2566, 0, 0.758], ["La", "2n", 0.2535, 0.5, 0.247], ["Ge", "1a", 0, 0, 0], ["Se", "1f", 0, 0.5, 0.5], ["S", "1e", 0.5, 0.5, 0], ["S", "1g", 0.5, 0, 0.5]], "relaxed_in": "r²SCAN+rVV10", "starting_structure": "a calculated one from the Alexandria database"}, "values": {"mean_charges_e": {"La": 1.59, "Ge": -1.88, "Se": -1.45, "S": -1.51}, "mean_basin_volumes_Å3": {"La": 23.2, "Ge": 35.0, "Se": 32.6, "S": 29.4}}, "ground_state": {"method": "r²SCAN+rVV10", "program": "our DFT code", "energy_above_hull_meV_per_atom": 15, "magnetic_order": "none"}, "run_times": {"this_property": ["Our DFT code, r²SCAN+rVV10 single point with Bader charges (8 atoms, 384 k-points): 16 s on 16 vCPUs (AMD EPYC)."]}}